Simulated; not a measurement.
{"formula": "NaLi4ReO6", "space_group": "C2/m", "property": "spin–orbit splittings at the band edges", "method": {"name": "r²SCAN with spin–orbit coupling", "program": "dft", "known_error": "In our tests on 11 semiconductors with no atom heavier than tellurium, r²SCAN's split-off energies were typically 5% under the measured ones (in Carrier and Wei, arXiv:cond-mat/0403409), while its gaps are usually too narrow, and its spin splittings have had only one test against measurement (Sakano et al., arXiv:1205.3005)."}, "notes": ["The bands, and so the gap, were made self-consistent with spin–orbit coupling, with no atom moved.", "The crystal has an inversion, which with time reversal keeps every level twofold, so no band's spins are split.", "Coordinates of k are in the reciprocal axes of the conventional cell.", "The remaining notes are on the crystal's structure and ground state.", "The gap in r²SCAN is typically 20 to 30% too narrow, by our tests."], "values": {"r²SCAN_gap_without_the_coupling_eV": 2.72, "r²SCAN_gap_with_the_coupling_eV": 2.63, "valence_top_at": "near k = (0.37, 0, 0.37)", "conduction_bottom_at": "zone-boundary point k = (0, 1, 0)", "valence_spin_splitting_meV": 0, "valence_spin_splitting_coefficient_α_eV_Å": 0, "conduction_spin_splitting_meV": 0, "conduction_spin_splitting_coefficient_α_eV_Å": 0}, "structure": {"cell": {"a": 5.213, "b": 8.729, "c": 5.132, "beta": 107.13}, "sites": [["Na", "2a", 0, 0, 0], ["Li", "4g", 0, 0.3335, 0], ["Li", "4h", 0, 0.1691, 0.5], ["Re", "2d", 0, 0.5, 0.5], ["O", "4i", 0.2708, 0, 0.7201], ["O", "8j", 0.208, 0.3453, 0.7211]], "relaxed_in": "r²SCAN", "starting_structure": "a calculated one, made by putting other elements into a structure from the Materials Project or the Crystallography Open Database and relaxing it with the learned potential PET-OMat"}, "ground_state": {"method": "r²SCAN", "program": "dft", "energy_above_hull_meV_per_atom": 25, "magnetic_order": "none"}, "notes_on_the_results": {"notes": ["Without the coupling, neither edge is a threefold level that lies clear of the other bands, so no split-off energy is given."]}, "run_times": {"this_property": ["r²SCAN+SOC single point with band energies (12 atoms, 84 k-points, with a search for the band edges over many further k-points): 12 s on 16 vCPUs (Intel Xeon)."]}}